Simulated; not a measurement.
{"formula": "BiCuOTe", "space_group": "P4/nmm", "property": "vacancy", "of": {"defect": "O vacancy", "charge": 0}, "method": {"name": "r²SCAN supercell, relaxed in a fixed cell", "program": "dft", "known_error": "In 25 pure metals the vacancy's energy was 0.3 eV from the measured one on average and up to 1.1 eV off, and O's in twelve oxides 0.8 eV and up to 1.9; no alloy or metallic compound was checked, and of magnetic compounds only two oxides, whose O vacancies were 0.3 and 0.9 eV too high."}, "notes": ["It is in a supercell of 64 atoms that repeats every 11.4 Å.", "In the compound the chemical potential of O is at most its element's, and wherever it is lower, the vacancy costs less by as much.", "Only the neutral defect was calculated, though in a crystal with a gap a charged one may cost less.", "The values leave out spin–orbit coupling.", "The remaining notes are on the crystal's structure and ground state.", "r²SCAN puts Cu's and Ag's filled d levels too high, so such a compound's gap is typically 0.6 to 1.1 eV too narrow, and can close."], "structure": {"origin_choice": 2, "cell": {"a": 4.026, "c": 9.644}, "sites": [["Bi", "2c", 0.25, 0.25, 0.3741], ["Cu", "2a", 0.75, 0.25, 0], ["O", "2b", 0.75, 0.25, 0.5], ["Te", "2c", 0.25, 0.25, 0.8219]], "relaxed_in": "r²SCAN", "starting_structure": "a calculated one from the Materials Project"}, "values": {"formation_energy_with_its_atom_put_in_its_element_eV": 3.34, "the_same_with_no_atom_moved_eV": 3.42, "element_as": "O₂ molecules", "change_of_net_moment_muB": 0.0}, "ground_state": {"method": "r²SCAN", "program": "dft", "energy_above_hull_meV_per_atom": 24, "magnetic_order": "none"}, "notes_on_the_results": {"notes": ["Relaxing moves the nearest atoms: 4 Bi by 0.01 Å inwards.", "The crystal's gap in r²SCAN is 0.06 eV, and the vacancy leaves no level deep in it, and no free electrons or holes. Its filled levels lie in the valence band or near it, so any electrons that it frees lie that low, which doesn't rule out a deep donor.", "A learned potential (PET-OMat) gave DFT its first guess, and found no other low minimum by pushing the atoms around this vacancy.", "The remaining notes are on the crystal's structure and ground state.", "Spin–orbit coupling takes the ground state's density of states at the Fermi level from 0.00 to 0.04 per eV per atom."]}, "run_times": {"this_property": ["The learned potential PET-OMat, relaxations of a supercell with a vacancy (63 atoms, 1 defect position): 32 s on 16 vCPUs (AMD EPYC).", "r²SCAN relaxation in a fixed cell, 2 runs (16 k-points, 5 steps): 40 s (63 atoms) and 40 s (64 atoms) on 16 vCPUs (AMD EPYC).", "r²SCAN single point, 4 runs (63 atoms): from 24 s (16 k-points) to 88 s (5×5×5 k-mesh) on 16 vCPUs (AMD EPYC), summing to 3.5 min.", "r²SCAN single point, 2 runs (8 atoms): 6 s (128 k-points) and 19 s (1,000 k-points) on 4 vCPUs (AMD EPYC).", "Together these used 88 vCPU-minutes.", "Its runs, timed or not, include those on the perfect crystal, but not any shared ones behind its element's energy."]}}